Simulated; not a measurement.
{"series": "Core levels of the products of the adsorption of water and the alcohols, ROH, on bare θ-TaN(0001), ending in Ta", "what_changes": "the group R", "about": "These values are gathered from the members' own records, and the series may have further members that aren't given here. A pair of members is compared in the methods that have both. The methods disagree on it if two put it in opposite orders, each by more than any stated margin, and it's otherwise too close to tell if one is within that margin. Signs are counted likewise. A percentage is null where the mean size is within the margin. Agreement between methods doesn't show that they're right.", "quantities": [{"quantity": "O 1s binding energy from the Fermi level, in eV", "methods_and_checks": ["Plane-wave PAW DFT in VASP 6.6.1, as the difference of total energies with and without a core hole, corrected on a surface for the hole's periodic images. Each functional takes the same structure, which r²SCAN+rVV10 in our DFT code relaxed, mostly from a learned potential's proposal. Each element's binding energies are tied to one measured line, so the functionals' agreement on their size shows little, and it's their changes between members that test them. The runs have a frozen core, and on our test molecules r²SCAN's 2p shifts of Al, Si, P and S were on average 6 to 7% larger than all-electron PySCF's, by up to 0.6 eV, and some metals' were off by as large a share or more. A small shift whose initial- and final-state parts nearly cancel can be off by a larger one. A member with unlike atoms of an element gives the sort that its note names. Unless the quantity names an element, that atom can be of another element from one member to the next, as the one that binds comes first. Outside metals each face has its own zero, its vacuum level, so a change of binding energy between faces includes that of their potentials, and spectra wouldn't show it as it stands. Members can differ in their site and coverage, and their own records have the known errors."], "members": [{"member": "MeOH", "note": "1s of O in CH3O, bonded to C, and to 3 Ta of the surface; its sort is unchecked against measurements", "r²SCAN": 532.62, "RPBE": 532.68, "PBEsol": 532.88}, {"member": "EtOH", "note": "1s of O in C2H5O, bonded to C, and to 3 Ta of the surface; its sort is unchecked against measurements", "r²SCAN": 532.48, "RPBE": 532.55, "PBEsol": 532.74}, {"member": "iPrOH", "note": "1s of O in C3H7O, bonded to C, and to 3 Ta of the surface; its sort is unchecked against measurements", "r²SCAN": 532.45, "RPBE": 532.52, "PBEsol": 532.72}], "agreement": {"margin": 0.1, "all methods": {"on_each_member's_sign": {"agree": 3, "disagree": 0}, "on_each_pair's_order": {"agree": 2, "disagree": 0, "too_close_to_tell": 1}}, "RPBE against r²SCAN": {"on_each_member's_sign": {"agree": 3, "disagree": 0}, "on_each_pair's_order": {"agree": 2, "disagree": 0, "too_close_to_tell": 1}, "mean_difference": 0.0667, "mean_absolute_difference_as_percent_of_the_mean_size": 0.0, "mean_absolute_difference_in_changes_between_members_as_percent_of_their_mean_size": 5.9}, "PBEsol against r²SCAN": {"on_each_member's_sign": {"agree": 3, "disagree": 0}, "on_each_pair's_order": {"agree": 2, "disagree": 0, "too_close_to_tell": 1}, "mean_difference": 0.263, "mean_absolute_difference_as_percent_of_the_mean_size": 0.0, "mean_absolute_difference_in_changes_between_members_as_percent_of_their_mean_size": 5.9}}}, {"quantity": "shift of the named atom's line from the free molecule's, in eV", "methods_and_checks": ["Plane-wave PAW DFT in VASP 6.6.1, as the difference of total energies with and without a core hole, corrected on a surface for the hole's periodic images. Each functional takes the same structure, which r²SCAN+rVV10 in our DFT code relaxed, mostly from a learned potential's proposal. Each element's binding energies are tied to one measured line, so the functionals' agreement on their size shows little, and it's their changes between members that test them. The runs have a frozen core, and on our test molecules r²SCAN's 2p shifts of Al, Si, P and S were on average 6 to 7% larger than all-electron PySCF's, by up to 0.6 eV, and some metals' were off by as large a share or more. A small shift whose initial- and final-state parts nearly cancel can be off by a larger one. A member with unlike atoms of an element gives the sort that its note names. Unless the quantity names an element, that atom can be of another element from one member to the next, as the one that binds comes first. Outside metals each face has its own zero, its vacuum level, so a change of binding energy between faces includes that of their potentials, and spectra wouldn't show it as it stands. Members can differ in their site and coverage, and their own records have the known errors."], "members": [{"member": "MeOH", "note": "1s of O in CH3O, bonded to C, and to 3 Ta of the surface; counted from free MeOH's O bonded to H and C; its sort is unchecked against measurements", "r²SCAN": -1.33, "RPBE": -1.47, "PBEsol": -1.15}, {"member": "EtOH", "note": "1s of O in C2H5O, bonded to C, and to 3 Ta of the surface; counted from free EtOH's O bonded to H and C; its sort is unchecked against measurements", "r²SCAN": -1.14, "RPBE": -1.25, "PBEsol": -0.94}, {"member": "iPrOH", "note": "1s of O in C3H7O, bonded to C, and to 3 Ta of the surface; counted from free iPrOH's O bonded to H and C; its sort is unchecked against measurements", "r²SCAN": -0.9, "RPBE": -1.01, "PBEsol": -0.69}], "agreement": {"margin": 0.1, "all methods": {"on_each_member's_sign": {"agree": 3, "disagree": 0}, "on_each_pair's_order": {"agree": 3, "disagree": 0}}, "RPBE against r²SCAN": {"on_each_member's_sign": {"agree": 3, "disagree": 0}, "on_each_pair's_order": {"agree": 3, "disagree": 0}, "mean_difference": -0.12, "mean_absolute_difference_as_percent_of_the_mean_size": 10.7, "mean_absolute_difference_in_changes_between_members_as_percent_of_their_mean_size": 7.0}, "PBEsol against r²SCAN": {"on_each_member's_sign": {"agree": 3, "disagree": 0}, "on_each_pair's_order": {"agree": 3, "disagree": 0}, "mean_difference": 0.197, "mean_absolute_difference_as_percent_of_the_mean_size": 17.5, "mean_absolute_difference_in_changes_between_members_as_percent_of_their_mean_size": 7.0}}}, {"quantity": "C 1s binding energy from the Fermi level, in eV", "methods_and_checks": ["Plane-wave PAW DFT in VASP 6.6.1, as the difference of total energies with and without a core hole, corrected on a surface for the hole's periodic images. Each functional takes the same structure, which r²SCAN+rVV10 in our DFT code relaxed, mostly from a learned potential's proposal. Each element's binding energies are tied to one measured line, so the functionals' agreement on their size shows little, and it's their changes between members that test them. The runs have a frozen core, and on our test molecules r²SCAN's 2p shifts of Al, Si, P and S were on average 6 to 7% larger than all-electron PySCF's, by up to 0.6 eV, and some metals' were off by as large a share or more. A small shift whose initial- and final-state parts nearly cancel can be off by a larger one. A member with unlike atoms of an element gives the sort that its note names. Unless the quantity names an element, that atom can be of another element from one member to the next, as the one that binds comes first. Outside metals each face has its own zero, its vacuum level, so a change of binding energy between faces includes that of their potentials, and spectra wouldn't show it as it stands. Members can differ in their site and coverage, and their own records have the known errors."], "members": [{"member": "MeOH", "note": "1s of C in CH3O, bonded to 3 H and O; its sort is unchecked against measurements", "r²SCAN": 286.46, "RPBE": 286.42, "PBEsol": 286.37}, {"member": "EtOH", "note": "1s of C in C2H5O, bonded to 2 H, O and C; its sort is unchecked against measurements", "r²SCAN": 286.5, "RPBE": 286.46, "PBEsol": 286.45}, {"member": "iPrOH", "note": "1s of C in C3H7O, bonded to H, O and 2 C; its sort is unchecked against measurements", "r²SCAN": 286.56, "RPBE": 286.51, "PBEsol": 286.55}], "agreement": {"margin": 0.1, "all methods": {"on_each_member's_sign": {"agree": 3, "disagree": 0}, "on_each_pair's_order": {"agree": 0, "disagree": 0, "too_close_to_tell": 3}}, "RPBE against r²SCAN": {"on_each_member's_sign": {"agree": 3, "disagree": 0}, "on_each_pair's_order": {"agree": 0, "disagree": 0, "too_close_to_tell": 3}, "mean_difference": -0.0433, "mean_absolute_difference_as_percent_of_the_mean_size": 0.0, "mean_absolute_difference_in_changes_between_members_as_percent_of_their_mean_size": null}, "PBEsol against r²SCAN": {"on_each_member's_sign": {"agree": 3, "disagree": 0}, "on_each_pair's_order": {"agree": 0, "disagree": 0, "too_close_to_tell": 3}, "mean_difference": -0.05, "mean_absolute_difference_as_percent_of_the_mean_size": 0.0, "mean_absolute_difference_in_changes_between_members_as_percent_of_their_mean_size": null}}}, {"quantity": "shift from the substrate's own line, of a surface atom that the species has changed, in eV", "methods_and_checks": ["Plane-wave PAW DFT in VASP 6.6.1, as the difference of total energies with and without a core hole, corrected on a surface for the hole's periodic images. Each functional takes the same structure, which r²SCAN+rVV10 in our DFT code relaxed, mostly from a learned potential's proposal. Each element's binding energies are tied to one measured line, so the functionals' agreement on their size shows little, and it's their changes between members that test them. The runs have a frozen core, and on our test molecules r²SCAN's 2p shifts of Al, Si, P and S were on average 6 to 7% larger than all-electron PySCF's, by up to 0.6 eV, and some metals' were off by as large a share or more. A small shift whose initial- and final-state parts nearly cancel can be off by a larger one. A member with unlike atoms of an element gives the sort that its note names. Unless the quantity names an element, that atom can be of another element from one member to the next, as the one that binds comes first. Outside metals each face has its own zero, its vacuum level, so a change of binding energy between faces includes that of their potentials, and spectra wouldn't show it as it stands. Members can differ in their site and coverage, and their own records have the known errors."], "members": [{"member": "MeOH", "note": "4f7/2 of surface Ta bonded to 3 N, and to O of the species; its sort is unchecked against measurements", "r²SCAN": -0.63, "RPBE": -0.52, "PBEsol": -0.46}, {"member": "EtOH", "note": "4f7/2 of surface Ta bonded to 3 N, and to O of the species; its sort is unchecked against measurements", "r²SCAN": -0.62, "RPBE": -0.51, "PBEsol": -0.45}, {"member": "iPrOH", "note": "4f7/2 of surface Ta bonded to 3 N, and to O of the species; its sort is unchecked against measurements", "r²SCAN": -0.63, "RPBE": -0.52, "PBEsol": -0.46}], "agreement": {"margin": 0.1, "all methods": {"on_each_member's_sign": {"agree": 3, "disagree": 0}, "on_each_pair's_order": {"agree": 0, "disagree": 0, "too_close_to_tell": 3}}, "RPBE against r²SCAN": {"on_each_member's_sign": {"agree": 3, "disagree": 0}, "on_each_pair's_order": {"agree": 0, "disagree": 0, "too_close_to_tell": 3}, "mean_difference": 0.11, "mean_absolute_difference_as_percent_of_the_mean_size": 17.6, "mean_absolute_difference_in_changes_between_members_as_percent_of_their_mean_size": null}, "PBEsol against r²SCAN": {"on_each_member's_sign": {"agree": 3, "disagree": 0}, "on_each_pair's_order": {"agree": 0, "disagree": 0, "too_close_to_tell": 3}, "mean_difference": 0.17, "mean_absolute_difference_as_percent_of_the_mean_size": 27.1, "mean_absolute_difference_in_changes_between_members_as_percent_of_their_mean_size": null}}}]}